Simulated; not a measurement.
{"formula": "SrBiO3", "space_group": "R-3", "property": "infrared spectrum", "method": {"name": "r²SCAN, from the harmonic vibrations at Γ and the Born charges", "program": "dft", "known_error": "In our tests of r²SCAN on 200 measured infrared and Raman lines of 41 crystals, half of the frequencies were within 1.6% and nine in ten within 7%, soft ones worst, but no intensity was compared with a measurement."}, "notes": ["By symmetry, the optical modes are 4Ag + 4Eg, seen in Raman spectra alone; and 5Au + 5Eu, seen in infrared spectra alone.", "Only a few kinds of bond are examined in naming a mode's motion, so it may also stretch others.", "The lines are at their harmonic, transverse frequencies. Stability away from Γ wasn't calculated. Intensities are areas, averaged over directions and for a mole of the formula as it's written. A relative one has the largest as 100, and is null where symmetry forbids the line. Brackets give the direction of the field that is absorbed. Only the main shares of the kinetic energy are given.", "The values leave out spin–orbit coupling."], "caution": "Some of these results are doubtful; see the notes after them.", "structure": {"cell": {"a": 6.104, "c": 14.571}, "sites": [["Sr", "6c", 0, 0, 0.2382], ["Bi", "3a", 0, 0, 0], ["Bi", "3b", 0, 0, 0.5], ["O", "18f", 0.0258, 0.4198, 0.7513]], "relaxed_in": "r²SCAN", "starting_structure": "a guess, made by putting other elements into another crystal's structure, and relaxing or resizing it with learned potentials"}, "values": {"infrared_active_lines": 10, "strongest_line_cm-1": 447, "its_intensity_km_per_mol": 1513, "total_intensity_km_per_mol": 5125, "highest_polar_longitudinal_frequency_cm-1": 557, "lines": [{"frequency_cm-1": 64, "symmetry": "Au (∥ c)", "relative_intensity": 18, "raman_active": false, "kinetic_energy": "Sr 63%, O 29%"}, {"frequency_cm-1": 64, "symmetry": "Eg", "relative_intensity": null, "raman_active": true, "kinetic_energy": "O 68%, Sr 32%"}, {"frequency_cm-1": 81, "symmetry": "Ag", "relative_intensity": null, "raman_active": true, "kinetic_energy": "Sr 96%"}, {"frequency_cm-1": 103, "symmetry": "Eu (⊥ c)", "relative_intensity": 28, "raman_active": false, "kinetic_energy": "O 62%, Sr 29%"}, {"frequency_cm-1": 130, "symmetry": "Eu (⊥ c)", "relative_intensity": 18, "raman_active": false, "kinetic_energy": "Bi 68%, Sr 21%"}, {"frequency_cm-1": 134, "symmetry": "Au (∥ c)", "relative_intensity": 10, "raman_active": false, "kinetic_energy": "Bi 72%, O 22%"}, {"frequency_cm-1": 177, "symmetry": "Eg", "relative_intensity": null, "raman_active": true, "kinetic_energy": "Sr 68%, O 32%"}, {"frequency_cm-1": 186, "symmetry": "Eu (⊥ c)", "relative_intensity": 0, "raman_active": false, "kinetic_energy": "Bi 46%, O 35%, Sr 20%"}, {"frequency_cm-1": 223, "symmetry": "Au (∥ c)", "relative_intensity": 14, "raman_active": false, "kinetic_energy": "Bi 55%, O 39%"}, {"frequency_cm-1": 280, "symmetry": "Ag", "relative_intensity": null, "raman_active": true, "kinetic_energy": "O 99%"}, {"frequency_cm-1": 287, "symmetry": "Au (∥ c)", "relative_intensity": 16, "raman_active": false, "kinetic_energy": "O 99%", "motion": "stretches Bi–O"}, {"frequency_cm-1": 292, "symmetry": "Eu (⊥ c)", "relative_intensity": 91, "raman_active": false, "kinetic_energy": "O 82%"}, {"frequency_cm-1": 298, "symmetry": "Ag", "relative_intensity": null, "raman_active": true, "kinetic_energy": "O 97%"}, {"frequency_cm-1": 362, "symmetry": "Eg", "relative_intensity": null, "raman_active": true, "kinetic_energy": "O 100%"}, {"frequency_cm-1": 447, "symmetry": "Eu (⊥ c)", "relative_intensity": 100, "raman_active": false, "kinetic_energy": "O 96%", "motion": "stretches Bi–O"}, {"frequency_cm-1": 449, "symmetry": "Au (∥ c)", "relative_intensity": 44, "raman_active": false, "kinetic_energy": "O 97%", "motion": "stretches Bi–O"}, {"frequency_cm-1": 490, "symmetry": "Eg", "relative_intensity": null, "raman_active": true, "kinetic_energy": "O 100%", "motion": "stretches Bi–O"}, {"frequency_cm-1": 549, "symmetry": "Ag", "relative_intensity": null, "raman_active": true, "kinetic_energy": "O 100%", "motion": "stretches Bi–O"}]}, "ground_state": {"method": "r²SCAN", "program": "dft", "energy_above_hull_meV_per_atom": 23, "magnetic_order": "none"}, "notes_on_the_results": {"notes": ["The second strongest line, at 292 cm⁻¹, is 91% as strong as the strongest, so a small error could make them change places.", "The Born charges, as means over directions and each element's atoms, are 2.48 for Sr, 5.33 for Bi and −2.60 for O. A line's dipole needn't follow from the mean Born charges, since their principal values run from 4.15 to 6.10 for Bi and from −4.28 to −1.65 for O.", "The remaining notes are on the crystal's structure and ground state.", "The crystal lies 23 meV per atom above another structure of this formula, a measured one (COD 1008815) in space group P2_1/c.", "At its size, the gap in r²SCAN is typically 20 to 40% too narrow, by our tests, and can be under half the real one."]}, "run_times": {"this_property": ["r²SCAN DFPT Γ-point phonons, permittivity and Born charges with their ground state (10 atoms, 98 k-points, further k-points of its own for the field's response): 41 s on 16 vCPUs (AMD EPYC).", "r²SCAN DFPT Γ-point phonons with their ground state (10 atoms, 7×7×7 k-mesh): 36 s on 16 vCPUs (AMD EPYC).", "Together these used 21 vCPU-minutes."]}}